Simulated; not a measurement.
{"formula": "CsTiI3", "space_group": "C2/c", "property": "effective masses", "method": {"name": "r²SCAN+U+rVV10 without spin–orbit coupling or phonons, as the bare bands' conductivity masses, averaged over each edge's carriers at 300 K", "program": "The DFT code and BoltzTraP2 26.3.1"}, "notes": ["A carrier's mass is the harmonic mean over directions.", "The distance to the next band is the least at one k-point, among the states within 0.1 eV of the edge.", "Spin–orbit coupling on its heavy atoms can change the masses markedly.", "The moments are held in their order, which a real crystal may have lost at 300 K. Another order, even of nearly the same energy, can halve or double a heavy mass.", "These masses can depend strongly on the U, and with the same U two codes differed by a quarter in one of our tests. Real carriers in such a crystal may hop as small polarons, which are left out.", "The remaining notes are on the crystal's structure and ground state.", "In our tests on five chlorides and bromides, the gap in r²SCAN with a U was up to 1.5 eV too narrow.", "r²SCAN+U+rVV10 can choose the wrong magnetic order, or give one to a crystal that really has none.", "With a U, an order of the d orbitals can distort a crystal far more than it really does."], "caution": "Some of these results are doubtful; see the notes after them.", "structure": {"cell": {"a": 8.196, "b": 14.181, "c": 6.854, "beta": 90.82}, "sites": [["Cs", "4e", 0, 0.3337, 0.25], ["Ti", "4a", 0, 0, 0], ["I", "4e", 0, 0.833, 0.25], ["I", "8f", 0.2499, 0.4158, 0.744]], "relaxed_in": "r²SCAN+U+rVV10 (U = 1.4 eV on Ti)", "starting_structure": "a calculated one from the Materials Project"}, "values": {"electron_mass_mₑ": 5.7, "electron_masses_by_direction_mₑ": {"along b": 3.6, "at 11° from a": 5.1, "at 11° from the normal to the ab plane": 19}, "electron_density_of_states_mass_mₑ": 4.7, "effective_density_of_conduction_states_at_300_K_per_cm3": 2.6e+20, "distance_to_the_next_conduction_band_of_its_spin_eV": 0.0, "hole_mass_mₑ": 5.1, "hole_masses_by_direction_mₑ": {"at 2° from c": 2.4, "at 2° from the normal to the bc plane": 7.8, "along b": 34}, "hole_density_of_states_mass_mₑ": 7.7, "effective_density_of_valence_states_at_300_K_per_cm3": 5.3e+20, "distance_to_the_next_valence_band_of_its_spin_eV": 0.0}, "ground_state": {"method": "r²SCAN+U+rVV10", "program": "dft", "energy_above_hull_meV_per_atom": 0, "magnetic_order": "antiferromagnetic"}, "notes_on_the_results": {"notes": ["The magnetic cell is twice as large as the crystal's primitive cell. That folds the bands, so the next band can be the same one, brought from another wavevector.", "The remaining notes are on the crystal's structure and ground state.", "The crystal's relaxation began in space group P6_3/mmc with 10 atoms in the primitive cell, and didn't keep that symmetry."], "on_the_method": {"known_error": "We have no test on magnets or on bands as narrow as its electrons' and holes', whose masses depend strongly on the functional and the U, and whose real carriers often hop as small polarons."}}, "run_times": {"this_property": ["r²SCAN+U+rVV10 single point with band energies, 5 runs (20 atoms, 72 k-points, spin-polarised): from 48 s (bands at 38 k-points) to 3.9 min (bands at 320 k-points) on 16 vCPUs (AMD EPYC), summing to 15 min.", "BoltzTraP2, band interpolation and Boltzmann transport (20 atoms, 12 bands, 553 irreducible k-points): 4 s on 4 vCPUs (Intel Xeon).", "Together these used 3.9 vCPU-hours."]}}